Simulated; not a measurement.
{"title": "Electromigration: the electrons' wind on Ni as it jumps into a vacancy of Ni2Al3", "method": "Plane-wave PAW DFT, at 570 eV with a Fermi–Dirac smearing of 0.1 eV and no spin–orbit coupling, in a cell of 135 sites at the cold lattice. r²SCAN relaxed this named jump's ends, from shaken starts, and its path, by a nudged elastic band of five images that also tried three routes to the side, and searched its start and top for lower electronic states. Other routes through the crystal weren't searched here. On a spline through that band, and with no further relaxation, 11 images (half of them by symmetry) gave self-consistent Hamiltonians on 4×4×4 k-points, which the program projected on s, p and d orbitals on 2×2×2. The highest energy is that of a parabola through the top three. The wind is from our own script, and not from that program. It sets each Hamiltonian into the infinite crystal, solves for the scattered waves at the Fermi level (broadened by 0.06 eV) to all orders, fills them as a current would with one relaxation time for all, and sums their work on the atom and its yielding neighbours. Between images it interpolates the Hamiltonians by a cubic, and takes more points of that wherever the force peaks. PBEsol, RPBE and LAK take the same path, scaled to each one's own volume of the crystal, and start from the same spin state. This is a jump in the bulk, whereas atoms in a thin line mostly move along its boundaries and faces. LAK's energies aren't given.", "our tests": "From cells of 64 sites to ones of 108 or 125, r²SCAN's K changed by 1 to 11% for the own atoms of Al, Cu and Mo, by 9 µΩ·cm (over half of a value near zero) for Rh's, and by 40% for Ni in NiAl. From about 100 sites to twice as many, it changed by 7% for that jump and by 4% for one of Al in CuAl2. Twice as many images changed it by 2% or less for Mn in Cu and Nb in Al3Nb, by 3 and 12 µΩ·cm (17% and nearly all, of values near zero) for Ir in IrAl and Rh in RhSi, and by 6 to 48% for Co in Cu, Rh, Ir, W and Co2Si, whose electronic state seems to switch on the way. A band of 11 images changed it by at most 5% in five crooked jumps, and twice the broadening raised Mo's by 11%. On unrelaxed jumps in PBEsol, a rough second route through the program's own linear response gave the force at the top within about 15% in Cu and Al and 35% in Mo. The single relaxation time is untested, and matters most where electrons and holes nearly cancel.", "lab check": "This method missed its lab check. Against 14 firmly measured effective charges times resistivities, nearly all in noble or simple metals, the main method had the wrong sign in 1 (sodium, whose cold cell distorted), and erred by a factor of 1.7 on average, with a wrong sign counted as tenfold. Against 14 less certain ones it had the wrong sign in 4, and the factor was 3.3. In transition metals its sign was wrong in 3 of 4. Most measurements include the direct force, and laboratories differ severalfold. We found none for Ru, Mo, Rh, Ir, W or a compound.", "host": {"formula": "Ni2Al3", "structure": "D513", "space group": "P-3m1 (164)", "a, b and c in r²SCAN, Å": [4.006, 4.006, 4.866]}, "jump": {"sites": "from the Ni site to another", "length, Å": 2.72, "in units of a, b and c": [0.33, 0.67, -0.29], "its path, in r²SCAN": "With its copies this jump leads only within layers. By itself it then carries matter only that way, so K along the jump needn't be that of the drift."}, "result": {"about": "K is the current's work over the whole jump, divided by the jump's length, the charge e and the current density. It's negative where the atom is pushed along the electrons' flow, towards the anode, and K over the metal's resistivity is the wind's part of this jump's effective charge Z*. The field's direct force isn't in it. An element's measured Z* combines all the jumps that carry it through the crystal, and a solute's also has the flow of vacancies around it.", "the wind's coefficient K, in µΩ·cm, for a current along the jump": {"r²SCAN": -371, "PBEsol": -344, "RPBE": -344, "LAK": -389}, "K with the Fermi level 0.05 eV lower and higher, in r²SCAN": [-376, -361], "direction": "As calculated, with the current along the jump, the wind pushes it along the electrons' flow in each method, and their range is 12% of their mean. K's real sign may be the opposite, since this method often had the wrong sign against the few, uncertain measurements in transition metals.", "K for other currents, over the jump's length in their direction, in r²SCAN": {"along c": -489, "across c": -326}, "the size of its mean force at 10 MA/cm², in r²SCAN, eV/µm": 0.37, "the highest energy over the start, with no current, eV": {"r²SCAN": 2.74, "PBEsol": 2.65, "RPBE": 2.42}, "rates": {"about": "The common logarithm of (kT/h) exp(−E/kT), per second, for this jump once the vacancy is there, with the highest energy as E. The prefactor is assumed, so it may be a power of ten or two off. In our tests, larger cells changed such barriers by up to 7%, or by up to about 2.5 powers of ten at 105 °C.", "105 °C": {"r²SCAN": -23.6, "PBEsol": -22.4, "RPBE": -19.4}, "400 °C": {"r²SCAN": -7.4, "PBEsol": -6.7, "RPBE": -5.0}}}, "along the path, in r²SCAN": {"the atom's progress along the jump at each image, Å": [-0.02, 0.19, 0.44, 0.73, 1.05, 1.36, 1.67, 1.98, 2.28, 2.53, 2.74], "energy at each image, eV": [0.0, 0.21, 0.81, 1.68, 2.44, 2.74, 2.44, 1.68, 0.81, 0.21, 0.0], "K in each stretch between images, µΩ·cm": [101, 61, -166, -601, -972, -969, -599, -167, 61, 100], "its nearest atoms in r²SCAN, Å": {"at the start": ["2 Al at 2.40", "1 Al at 2.41", "1 Al at 2.42", "1 Al at 2.44", "1 Al at 2.51", "2 Al at 2.52", "2 Ni at 2.69"], "at the top": ["2 Al at 2.21", "2 Al at 2.28"]}, "the whole defect's resistivity, µΩ·cm per at.%": {"by our script, with Ziman's formula, along the jump": {"at the start": 10.6, "at the middle image": 38.1}, "at the start, as a mean over directions": {"by that formula": 11.0, "by the program's own solver, in r²SCAN": 11.1}}}, "series": ["The electrons' wind on the host atoms in conductors for wiring"], "structures, in r²SCAN": {"crystal": {"primitive vectors, Å": [[4.0062, 0.0, 0.0], [-2.0031, 3.4695, 0.0], [0.0, 0.0, 4.866]], "atoms, Å": ["Al 0 0 0", "Al 0 2.313 3.1547", "Al 2.0031 1.1565 1.7113", "Ni 0 2.313 0.7111", "Ni 2.0031 1.1565 4.1549"], "supercell, in primitive vectors": [[0, 3, 0], [-3, -3, 0], [1, 2, 3]]}, "the jump's two sites, Å": [[0.0, 2.313, 0.7111], [0.0, 4.626, -0.7111]], "the atom and its nearest at the start, from its first site": ["Ni -0.001 -0.024 0", "Al -1.96 1.181 -0.67", "Al 1.959 1.181 -0.67", "Al 0 -2.327 -0.709", "Al 0 -0.052 -2.423", "Al 0 0.016 2.435", "Al -0.001 2.314 0.921", "Al -2.009 -1.161 1.003", "Al 2.008 -1.161 1.003", "Ni -1.994 -1.132 -1.422", "Ni 1.994 -1.132 -1.422", "Ni -2.006 -3.468 0", "Ni 2.005 -3.468 0", "Ni 4.005 0.001 -0.001", "Ni -4.007 0.001 -0.002", "Ni 2.024 3.482 0.001", "Ni -2.025 3.482 0.001", "Ni -2.002 -1.155 3.443", "Ni 2.003 -1.155 3.444", "Ni 0.001 2.313 3.435"], "the atom and its nearest at the top, from its first site": ["Ni 0 1.156 -0.711", "Al 2.209 1.156 -0.713", "Al -2.209 1.157 -0.709", "Al 0.002 -0.206 -2.544", "Al -0.002 2.519 1.122", "Ni 1.998 3.447 0.005", "Ni -1.998 -1.134 -1.427", "Ni 2 -1.136 -1.428", "Ni -2 3.449 0.005", "Al 0 2.244 -3.845", "Al 0 0.069 2.423", "Al 0 4.591 -0.691", "Al 0 -2.278 -0.731", "Al -2.085 3.488 -2.416", "Al 2.085 -1.175 0.993", "Al -2.086 -1.175 0.994", "Al 2.086 3.488 -2.416", "Ni 4.057 -0.042 0.006", "Ni -4.058 -0.042 0.006", "Ni 4.058 2.355 -1.429", "Ni -4.057 2.355 -1.428"]}, "run_times": ["r²SCAN relaxation of the perfect crystal (5 atoms): 13 s on 8 vCPUs (AMD EPYC).", "r²SCAN relaxations and nudged elastic band in the DFT code (134 atoms): 3,551 s on 16 vCPUs (AMD EPYC).", "r²SCAN single points along a jump, with their models in local orbitals, in the DFT code (134 atoms): 1,725 s on 32 vCPUs (AMD EPYC).", "PBEsol stresses of the perfect crystal, for its volume, in the DFT code (5 atoms): 15 s on 8 vCPUs (AMD EPYC).", "PBEsol single points along a jump, with their models in local orbitals, in the DFT code (134 atoms): 2,899 s on 32 vCPUs (AMD EPYC 9755).", "RPBE stresses of the perfect crystal, for its volume, in the DFT code (5 atoms): 14 s on 8 vCPUs (AMD EPYC).", "RPBE single points along a jump, with their models in local orbitals, in the DFT code (134 atoms): 2,336 s on 32 vCPUs (AMD EPYC 9755).", "LAK stresses of the perfect crystal, for its volume, in the DFT code (5 atoms): 19 s on 8 vCPUs (AMD EPYC).", "LAK single points along a jump, with their models in local orbitals, in the DFT code (134 atoms): 4,350 s on 32 vCPUs (Intel Xeon).", "r²SCAN residual resistivity in the DFT code (134 atoms): 304 s on 16 vCPUs (AMD EPYC)."]}